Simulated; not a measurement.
{"formula": "FeRh2Pt9", "space_group": "P4/mmm", "property": "altermagnetism and spin splitting", "method": {"name": "r²SCAN", "program": "dft", "known_error": "Its classing of a given order agreed with a second analysis for all 137 antiferromagnets in our tests, so it is as sure as the calculated order and structure."}, "notes": ["These values belong to the calculated collinear order, which may well not be the real one, and another order would have others.", "The values leave out spin–orbit coupling.", "The remaining notes are on the crystal's structure and ground state.", "r²SCAN puts the magnetic metals Cr, Fe and Co too low in energy beside many of their compounds, so one that has been made can seem unstable, most of all where that element is among its competing phases.", "r²SCAN can give a metal moments that are too large, or that the real one lacks, and can choose the wrong order."], "caution": "The crystal's structure or ground state is in some doubt; see the notes after the results.", "structure": {"cell": {"a": 3.899, "c": 11.712}, "sites": [["Fe", "1a", 0, 0, 0], ["Rh", "2g", 0, 0, 0.3376], ["Pt", "1c", 0.5, 0.5, 0], ["Pt", "2e", 0, 0.5, 0.5], ["Pt", "2h", 0.5, 0.5, 0.3291], ["Pt", "4i", 0, 0.5, 0.1623]], "relaxed_in": "r²SCAN", "starting_structure": "a calculated one from the Alexandria database"}, "values": {"is_altermagnet": false, "largest_spin_moment_within_a_sphere_μB": 3.57}, "ground_state": {"method": "r²SCAN", "program": "dft", "energy_above_hull_meV_per_atom": 20, "magnetic_order": "antiferromagnetic", "kind_of_order_is_decided_in_this_method": false}, "notes_on_the_results": {"notes": ["In the calculated order, spins are parallel out to 11.70 Å, and opposed in all of the Fe–Fe pairs at 11.71 Å and in none at 12.33 Å. The real crystal's pattern can be another.", "It isn't an altermagnet, since a translation takes one spin's atoms to the other's, which makes the two spins' bands the same at every k-point. None of the orders that were searched is one.", "The remaining notes are on the crystal's structure and ground state.", "The magnetic order is undecided, since the lowest states are too close to rank with confidence."]}}